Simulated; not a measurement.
{"formula": "La4O4S3", "space_group": "Amm2", "property": "dielectric response", "method": {"name": "r²SCAN perturbation theory, at 0 K", "program": "dft", "known_error": "In our tests against measurements, in r²SCAN, electronic permittivities of main-group and closed-shell compounds were typically 4% too high (65 crystals), and static ones under 20 were 4% off (85, mostly measured at room temperature)."}, "notes": ["The indices and the reflectance, at normal incidence, hold well below the gap and above the vibrations, and the polarisability is by Clausius and Mossotti's relation. A single permittivity is a mean over directions, and the single index and the reflectance follow from the mean electronic permittivity. The principal indices are listed lowest first, and the birefringence is their spread.", "Tensors have x along a and y in the plane of a and b, and a Born tensor is that of the atom at its site's listed position, with a row for each direction of the field. An element's sites are numbered in the structure's order.", "The listed frequencies are harmonic, at Γ and transverse, with each degenerate set given once. Stability away from Γ wasn't calculated.", "The static permittivity is for a cell that keeps its shape, so it leaves out any part from a piezoelectric strain.", "The remaining notes are on the crystal's structure and ground state.", "The gap in r²SCAN is typically 20 to 30% too narrow, by our tests."], "caution": "Some of these results are doubtful; see the notes after them.", "values": {"static_permittivity": 17.9, "electronic_permittivity": 5.35, "ionic_permittivity": 12.5, "refractive_index": 2.31, "principal_refractive_indices": [2.154, 2.23, 2.536], "birefringence": 0.382, "reflectance_below_the_gap": 0.157, "electronic_polarisability_Å3_per_formula_unit": 31.2, "static_permittivity_tensor": [[22.0, 0, 0], [0, 18.9, 0], [0, 0, 12.7]], "electronic_permittivity_tensor": [[6.43, 0, 0], [0, 4.98, 0], [0, 0, 4.64]], "born_charges_e": [{"site": "La1", "mean": 4.25, "tensor": [[4.09, 0, 0], [0, 4.55, 0], [0, 0, 4.12]]}, {"site": "La2", "mean": 3.96, "tensor": [[3.61, 0, 0], [0, 4.39, 0], [0, 0, 3.89]]}, {"site": "La3", "mean": 4.18, "tensor": [[4.35, 0, 0.07], [0, 4.44, 0], [-0.19, 0, 3.74]]}, {"site": "O1", "mean": -2.89, "tensor": [[-2.82, 0, 0], [0, -3.18, 0], [0, 0, -2.68]]}, {"site": "O2", "mean": -2.82, "tensor": [[-3.08, 0, 0], [0, -2.89, 0], [0, 0, -2.48]]}, {"site": "O3", "mean": -2.83, "tensor": [[-3.12, 0, 0.12], [0, -2.86, 0], [0.19, 0, -2.52]]}, {"site": "S1", "mean": -2.82, "tensor": [[-3.47, 0, 0], [0, -2.7, 0], [0, 0, -2.28]]}, {"site": "S2", "mean": -1.19, "tensor": [[-0.39, 0, -0.2], [0, -1.66, 0], [-0.23, 0, -1.5]]}], "infrared_active_frequencies_cm-1": [70, 92, 100, 103, 123, 130, 137, 162, 163, 165, 182, 183, 196, 203, 237, 289, 289, 297, 318, 320, 353, 408, 418, 424, 433, 457, 497], "permittivity_that_each_adds": [1.78, 0.05, 0.32, 0.0, 0.14, 0.07, 1.58, 0.76, 0.34, 0.87, 1.11, 0.37, 0.09, 0.01, 0.18, 1.51, 2.02, 0.0, 0.6, 0.04, 0.05, 0.04, 0.03, 0.04, 0.53, 0.0, 0.0], "other_optical_frequencies_cm-1": [99, 215, 341], "highest_polar_longitudinal_frequency_cm-1": 522}, "structure": {"cell": {"a": 8.478, "b": 4.038, "c": 12.91}, "sites": [["La", "2a", 0, 0, 0], ["La", "2b", 0.5, 0, 0.0188], ["La", "4c", 0.2349, 0, 0.6938], ["O", "2a", 0, 0, 0.5921], ["O", "2b", 0.5, 0, 0.6209], ["O", "4c", 0.2435, 0, 0.0922], ["S", "2a", 0, 0, 0.3158], ["S", "4c", 0.3732, 0, 0.3573]], "relaxed_in": "r²SCAN", "starting_structure": "a calculated one, made by putting other elements into a structure from the Materials Project or the Crystallography Open Database and relaxing it with the learned potential PET-OMat"}, "ground_state": {"method": "r²SCAN", "program": "dft", "energy_above_hull_meV_per_atom": 1, "magnetic_order": "none"}, "notes_on_the_results": {"notes": ["The k-mesh may be coarse for the vibrations. It wasn't refined further, since a small error in their forces would change the static permittivity by under 4%.", "Of the 12.5 that the ions add to the mean permittivity, 2.02 comes from the vibration at 289 cm⁻¹ (kinetic energy 91% O), 1.78 from that at 70 cm⁻¹ (75% S and 21% La) and 1.58 from that at 137 cm⁻¹ (83% S and 17% La). The polar vibrations' mean frequency, weighted by what each adds and taken over inverse squares, is 137 cm⁻¹.", "The lowest optical vibration's kinetic energy is 75% S and 21% La, and the highest one's 96% O."]}, "run_times": {"this_property": ["r²SCAN DFPT Γ-point phonons, permittivity and Born charges with their ground state (11 atoms, 80 k-points, 300-point k-mesh for the density and further k-points of its own for the field's response): 77 s on 16 vCPUs (AMD EPYC)."]}}